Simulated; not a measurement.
{"step": "CH3N(CH2)CHO* → CH3NCHO* + CH2*", "face": "Cu(111)", "about": "Part of a network of reactions for the thermal atomic layer deposition of Cu on itself. The slab was cut from the crystal at rev-vdW-DF2's lattice (a = 3.608 Å), and is 6.2 Å thick, with its lowest 50% of atoms held. In rev-vdW-DF2's tests of this slab with Cl, CO and an adatom, a finer k-mesh than the energies' moved an energy of adsorption by up to 0.02 eV (1.4%), a wider cell (where the site was the same) by 0.03 eV (2.2%), and more held layers by 0.04 eV (3.0%), where the percentages are of those energies' mean size.", "method": "Plane-wave PAW DFT in our DFT code. rev-vdW-DF2 made the structures and vibrations, from starts that learned potentials proposed, and r²SCAN+rVV10, optB88-vdW and RPBE are single points on those structures. optB88-vdW is close kin to rev-vdW-DF2, so their agreement shows little, and RPBE has no dispersion, so it binds large fragments too weakly. A star marks what is adsorbed. Each fragment is alone in its cell on a clean face, where a film that grows is crowded and rough. Energies are electronic, with no zero-point energy unless they say so. The slab is Cu64, with its lowest 32 atoms held, in a cell of 0.90 nm² by 22.5 Å, with a dipole correction. Its k-mesh is 2×2 shifted for structures and 4×4 shifted for energies, which are extrapolated from a Gaussian smearing of 0.2 eV. Each energy had a search for lower electronic states. rev-vdW-DF2's also tested for a magnet, and the other methods have spin only where it found one. Wavenumbers are with the slab held still, so by the reduced mass the stretch of a bond to one of its atoms is too low, by up to about half where that atom is much the lighter. Reactants and products are each at their lowest found, and apart, from runs that aren't among those timed here. Atoms count as bonded within 1.22 times the sum of their covalent radii plus 0.1 Å, and hollows of different stacking aren't told apart.", "search": "The learned potential PET-MAD began 18 scans and 40 guesses with the bonds half made, and refined the lowest, which it also tried at 24 other places. Another learned potential climbed from 32 copies of the lowest tops. DFT tried 2 of the lowest paths, and a lower one may exist. Moves between sites and conformers are taken to be faster than the step. One calculator jumped between all these structures, which is the likely cause of any warning on its trajectory's energy.", "known_errors": ["Against 15 barriers of small molecules on Ru, Rh, Ir and NiAl, derived from measurements (three are those of functionals that match molecular beams, one of them RPBE), the mean absolute error was 0.41 eV (46% of the mean size) in rev-vdW-DF2, 0.50 (55%) in r²SCAN+rVV10, 0.35 (39%) in optB88-vdW and 0.16 (18%) in RPBE. On average rev-vdW-DF2 put the 7 from the gas 0.56 eV (77%) too low, the 5 splittings on the surface 0.29 eV (31%) too low and the 3 recombinations 0.28 eV (22%) too high. In rev-vdW-DF2, 29 differences between them of over 0.2 eV (0.87 on average) were 58% off, and 86% had the right sign. So rev-vdW-DF2 missed our pass mark (0.2 eV and 25%, with differences under 50% off and 85% right in sign). RPBE met it. Trends between faces are barely tested. No measured case had a halogen, a precursor or a large ligand, or was on Mo or a silicide.", "A random 162 steps were searched again on PET-MAD alone, about three times as hard and from another seed. In rev-vdW-DF2 its top was over 0.1 eV lower (about 14% of a typical barrier) in 24, and that much higher in 11. Only 10 of the lower ones were converged saddles that lead to the products, and those were at most 0.5 eV lower.", "As a test of the program alone, VASP made r²SCAN+rVV10 single points on the same structures for 1099 steps of smaller fragments without spin. Its barriers differed from our DFT code's by a mean 0.004 eV (0.6% of their mean size), and by at most 0.03."], "outcome": "The top is a saddle that was converged on DFT's forces, with a negative curvature along its mode. DFT relaxations from its two sides gave the structures before and after it. Those could stop at 0.05 eV/Å, so either may be a shelf and no true minimum.", "top_above_the_reactants_eV": {"rev-vdW-DF2": 1.22, "r²SCAN+rVV10": 1.09, "optB88-vdW": 1.27, "RPBE": 1.4, "range": "0.31 eV, 25% of their mean size (0.18 eV without RPBE)"}, "reaction_energy_eV": {"rev-vdW-DF2": 0.39, "r²SCAN+rVV10": 0.14, "optB88-vdW": 0.42, "RPBE": 0.47, "range": "0.33 eV, 93% of their mean size (0.28 eV without RPBE)", "signs": "agree"}, "rates": {"about": "By transition-state theory, at kT/h over the highest in free energy of the top and the two sides, with no tunnelling, diffusion or count of equivalent paths. Where two fragments meet, a constant is per site, and is to be multiplied by both coverages. The adsorbate's atoms vibrate harmonically on a rigid slab, with imaginary modes and those under 50 cm⁻¹ raised to that, which understates the entropy of what is loosely bound.", "°C": [200, 300, 400], "forward": {"rev-vdW-DF2_zero_point_change_to_the_top_eV": -0.13, "rev-vdW-DF2_prefactor_over_the_top_at_300_°C_per_s": "4.7e+12", "log10_rate_constant_per_s": {"rev-vdW-DF2": [1.0, 3.1, 4.6], "r²SCAN+rVV10": [2.3, 4.2, 5.5], "optB88-vdW": [0.5, 2.7, 4.2], "RPBE": [-0.9, 1.5, 3.3], "range": [3.2, 2.7, 2.2], "range_without_RPBE": [1.8, 1.5, 1.3]}}, "backward": {"rev-vdW-DF2_zero_point_change_to_the_top_eV": 0.02, "rev-vdW-DF2_prefactor_over_the_top_at_300_°C_per_s": "2.2e+12", "log10_rate_constant_per_s": {"rev-vdW-DF2": [3.2, 4.8, 5.9], "r²SCAN+rVV10": [1.9, 3.8, 5.0], "optB88-vdW": [3.1, 4.7, 5.8], "RPBE": [2.1, 3.9, 5.2], "range": [1.3, 1.0, 0.9], "range_without_RPBE": [1.3, 1.0, 0.9]}}}, "in_rev-vdW-DF2": {"apart": {"CH3N(CH2)CHO*": "C to 1 Cu; O to 1 Cu", "CH2*": "C to 3 Cu", "CH3NCHO*": "N to 1 Cu; O to 1 Cu"}, "along_the_path": {"before": {"eV_against_the_top_on_the_structures_mesh": -1.24, "parting_C1–N4_Å": 1.44, "bonded": "C to 1 Cu; O to 1 Cu"}, "top": {"eV_against_the_top_on_the_structures_mesh": 0.0, "parting_C1–N4_Å": 2.04, "bonded": "C to 3 Cu; N to 1 Cu; O to 1 Cu"}, "after": {"eV_against_the_top_on_the_structures_mesh": -0.87, "parting_C1–N4_Å": 4.04, "bonded": "C to 3 Cu; N to 1 Cu; O to 1 Cu"}}, "at_the_top": {"bonds_to_the_slab_Å": {"C1–Cu(s)": [2.06, 2.09, 2.14], "N4–Cu(s)": [2.05], "O11–Cu(s)": [2.05]}, "own_bonds_Å": {"N4–C5": 1.46, "N4–C9": 1.34, "C9–O11": 1.26}, "bader_charge_e": -0.66, "bader_charges_e": {"C1": -0.35, "N4": -1.05, "C5": 0.32, "C9": 1.33, "O11": -1.14}, "work_function_eV": {"clean": 5.02, "with_it": 3.93}, "d_band_centre_of_the_bonded_atoms_when_clean_eV": -2.44, "largest_move_of_a_slab_atom_Å": 0.23, "wavenumbers_cm-1": "358i 78 82 102 126 180 227 251 283 313 375 409 416 638 814 918 942 1005 1090 1105 1290 1300 1339 1397 1424 1444 1516 2878 2890 2916 2969 2983 3000", "structure_Å": "C1 0.00 0.00 1.55; H2 -0.25 -0.81 2.26; H3 0.73 0.65 2.06; N4 -1.56 1.10 2.25; C5 -2.44 0.29 3.10; H6 -2.43 -0.75 2.74; H7 -3.47 0.65 3.03; H8 -2.11 0.30 4.15; C9 -1.10 2.25 2.75; H10 -1.38 2.49 3.79; O11 -0.37 3.06 2.12; Cu(s) 1.17 0.78 0.00; Cu(s) -0.13 -1.39 0.04; Cu(s) -1.47 0.81 0.22; Cu(s) -0.14 3.06 0.09"}}, "run_times": ["a search for a fragment's poses with the learned potential PET-MAD (75 atoms): 631 s on 16 vCPUs (AMD EPYC).", "a search for a step's saddles with the learned potential PET-MAD (75 atoms): 1,772 s on 16 vCPUs (Intel Xeon).", "rev-vdW-DF2 search for a saddle and its ends in our DFT code, with the learned potential PET-MAD choosing the steps (75 atoms): 786 s on 16 vCPUs (AMD EPYC).", "rev-vdW-DF2 relaxation of a slab in our DFT code (64 atoms): 33 s on 16 vCPUs (AMD EPYC).", "rev-vdW-DF2 single point on a slab in our DFT code, with a search for lower electronic states, 3 runs (64 to 75 atoms): 61 to 827 s each on 16 vCPUs (AMD EPYC, Intel Xeon).", "r²SCAN+rVV10 single point on a slab in our DFT code, with a search for lower electronic states, 2 runs (64 to 75 atoms): 156 to 200 s each on 16 vCPUs (AMD EPYC).", "optB88-vdW single point on a slab in our DFT code, with a search for lower electronic states, 2 runs (64 to 75 atoms): 51 to 81 s each on 16 vCPUs (AMD EPYC).", "RPBE single point on a slab in our DFT code, with a search for lower electronic states, 2 runs (64 to 75 atoms): 42 to 69 s each on 16 vCPUs (AMD EPYC, Intel Xeon).", "searches for saddles and their ends with a learned potential, and not DFT (75 atoms): 17 s on one shared H100.", "rev-vdW-DF2 force constants of an adsorbate by finite differences in our DFT code, 2 runs (75 atoms): 463 to 675 s each on 16 vCPUs (AMD EPYC, Intel Xeon)."]}